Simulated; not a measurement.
{"formula": "TlGeAsO4", "space_group": "P2_1/m", "property": "spin–orbit splittings at the band edges", "method": {"name": "r²SCAN with spin–orbit coupling", "program": "dft", "known_error": "In our tests on 11 semiconductors with no atom heavier than tellurium, r²SCAN's split-off energies were typically 5% under the measured ones (in Carrier and Wei, arXiv:cond-mat/0403409), while its gaps are usually too narrow, and its spin splittings have had only one test against measurement (Sakano et al., arXiv:1205.3005)."}, "notes": ["The bands, and so the gap, were made self-consistent with spin–orbit coupling, with no atom moved.", "The crystal has an inversion, which with time reversal keeps every level twofold, so no band's spins are split.", "Coordinates of k are in the reciprocal axes of the conventional cell.", "The remaining notes are on the crystal's structure and ground state.", "The gap in r²SCAN+rVV10 is typically 20 to 30% too narrow, by our tests.", "With spin–orbit coupling a gap in r²SCAN+rVV10 is usually too narrow, so it needn't be nearer the real one than the gap without."], "structure": {"cell": {"a": 6.508, "b": 5.436, "c": 7.288, "beta": 105.1}, "sites": [["Tl", "2e", 0.2313, 0.25, 0.0229], ["Ge", "2e", 0.7981, 0.25, 0.3142], ["As", "2e", 0.2693, 0.25, 0.5064], ["O", "2e", 0.0015, 0.25, 0.5345], ["O", "2e", 0.8803, 0.25, 0.1115], ["O", "4f", 0.3676, 0.0068, 0.6697]], "relaxed_in": "r²SCAN+rVV10", "starting_structure": "a calculated one from the Alexandria database"}, "values": {"r²SCAN_gap_without_the_coupling_eV": 3.45, "r²SCAN_gap_with_the_coupling_eV": 3.34, "valence_top_at": "near k = (0.5, 0.42, 0)", "conduction_bottom_at": "near k = (0.5, 0.42, 0)", "valence_spin_splitting_meV": 0, "valence_spin_splitting_coefficient_α_eV_Å": 0, "conduction_spin_splitting_meV": 0, "conduction_spin_splitting_coefficient_α_eV_Å": 0}, "ground_state": {"method": "r²SCAN+rVV10", "program": "dft", "energy_above_hull_meV_per_atom": 99, "magnetic_order": "none"}, "notes_on_the_results": {"notes": ["Without the coupling, neither edge is a threefold level that lies clear of the other bands, so no split-off energy is given."]}, "run_times": {"this_property": ["r²SCAN single point, 2 runs (14 atoms): 14 s (48 k-points) and 39 s (150 k-points) on 4 vCPUs (Intel Xeon).", "r²SCAN single point with band energies (14 atoms, 48 k-points, bands at 95 k-points): 12 s on 16 vCPUs (Intel Xeon).", "r²SCAN single point with band energies, 2 runs (14 atoms, 48 k-points): 22 s (bands at 38 k-points) and 29 s (bands at 33 k-points) on 4 vCPUs (Intel Xeon).", "r²SCAN+SOC single point with band energies (14 atoms, 48 k-points, with a search for the band edges over many further k-points): 12 s on 16 vCPUs (Intel Xeon).", "Together these used 13 vCPU-minutes."]}}